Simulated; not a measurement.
{"title": "A matched pair for the selective deposition of W: WOCl₄, with BuSH as the inhibitor, on W(110) and on Si₃N₄", "precursor": "WOCl₄ [tetrachlorooxotungsten]", "inhibitor": "BuSH [butanethiol]", "co-reactant": "H₂ [hydrogen]", "series": ["Selective deposition: each precursor, after BuSH [butanethiol], on two surfaces. The first is bare W(110), and the second is amorphous Si₃N₄ with 4.3 NH₂ and 4.3 NH per nm²"], "method": "Plane-wave PAW DFT, on periodic slabs. Learned potentials quenched any glass and proposed the poses and paths, and r²SCAN+rVV10 refined the lowest, so it gives the structures, bond lengths and charges. The other functionals' energies are single points on those structures, with hybrids only where the slab has a gap. A lower pose or path may exist, and only a few sorts of first reaction were searched. On a layer those were up to three sorts at what is left of the surface, and one attack on the inhibitor.", "known_errors": "Such calculations failed our test of whether they predict a measured selectivity. A kinetic rule, which we fixed beforehand, turned their energies into a call of growth on one surface, on the other, or with no selectivity. It was right for 22 of 50 published cases (44%), where always saying “no selectivity” is right for 25. Of the 25 selective cases it got 6 and had 3 backwards, and it called 9 of the other 25 selective. Where all the functionals agreed it was right for 19 of 38. On 24 further cases it got 11, as does that same guess. This tests the slabs, the energies and that rule together, and says nothing of any one energy's accuracy. The simpler comparisons of rates that are given here weren't tested themselves, and neither they nor the methods' agreement should be read as a forecast of whether or where a film grows. Each surface is one small, ideal patch, which is taken to stay as it is. A rate is that of the most reactive site that was found, however scarce, so a face with few such sites can seem as reactive as one with many. Steps, grain boundaries, dirt, later reactions, the precursor's decomposition in the gas and the growth of nuclei are left out, so a ratio of first steps' rates isn't a film's selectivity. This method's transition states missed our check against measurements: r²SCAN+rVV10 put 18 of 19, mostly of small molecules on silicon and metals, lower against the gas than experiments do, and was off by 0.38 eV on average (76% of their mean size, or 3.7 decades in a rate at 250 °C), and rev-vdW-DF2 by 0.30 eV (59%). A second check judged r²SCAN+rVV10's mean errors by pass marks that we fixed beforehand. Its measurements are mostly of small molecules, and its desorptions mostly of weakly bound ones, near 200 K. The 55 free-energy barriers to desorption from metals were 22% off, mostly too high, which passes, but is no better than guessing one value for all (rev-vdW-DF2 was 30% off, mostly too low, and misses). Without Au and Ag r²SCAN+rVV10's error is 32%, which would miss. The 31 on bare oxides and graphite were 18% off, which passes (rev-vdW-DF2 was 29% off, and misses). The 20 prefactors of desorption were 1.5 decades off, mostly too high, which only just passes, but is no better than guessing one value for all. The 16 free-energy barriers to a first reaction on metals were 26% off, mostly too low, which misses (rev-vdW-DF2 was 26% off, mostly too low, and misses). The 14 free-energy barriers to a layer's decomposition on metals were 51% off, mostly too high, which misses, and is no better than guessing one value for all (rev-vdW-DF2 was 50% off, and misses). The worst was four times too high, in a perfect layer that left its fragments no free site, and 3 more layers gave no value. The 10 chances that a precursor reacts at a collision were 4.2 decades off, too high in 8, which misses, and is no better than guessing one value for all (rev-vdW-DF2 was 4.0 decades off, too high in 8, and misses). About half of those references are our estimates from the dose that saturates a face, whereas the calculation is for its best site. The 12 chances that H₂ or CH₄ reacts at a collision with a metal were 1.6 decades off, too high in 12, which passes (rev-vdW-DF2 was 1.0 decades off, too high in 10, and passes). The 43 full layers' densities were 27% off, which misses. On metals the outcome was right for 42 of 43 molecules that react on heating, and 18 of 27 that leave whole, which misses. Another 5 of its slowest cases hadn't ended. No rate was checked for a precursor of Mo, Ru or Hf, on a native oxide, or for any precursor on a layer. The Si₃N₄ slab isn't in its lowest form. The values here count from the slab as it was prepared, unless they say otherwise.", "definitions": "Energies are electronic ones, in eV, with no zero-point term. A binding energy, a top and a reaction energy count from the surface and the molecule apart, and are negative where they lie lower. A reaction's top is its highest saddle, or what stands in for one, and its products may lie higher still. Its barrier is that top above the whole molecule's bound state, as it's given. No barrier was searched between that state and the gas or a path's start, so the desorption barrier is taken as the binding's size. A reaction's values are those of the site where its path was followed, and its product may lie lower at another. A table of the fastest reaction's rates takes each method's own fastest at each temperature. Where an earlier saddle is given, though, it does lie between the gas and the bound state, and the top is the highest after it. But on a layer each reaction's way in from the gas was followed too, and gives the top where it's the harder step. A layer's loss counts from the intact layer, with any co-reactant apart. It's that of one of the better-held molecules, so a weaker one may go sooner, and the last ones later. A method that has no value for it is given r²SCAN+rVV10's in the fates. Those and the uptakes are a freshly dosed layer's, before any co-reactant. A star marks what is bound to the surface, and ·H a molecule or ligand that has taken up a hydrogen.", "rates": {"about": "Rates are by transition-state theory, from each named method's energies on r²SCAN+rVV10's structures, with a value for each temperature. The spread is the range of the methods' logarithms. rev-vdW-DF2 and optB88-vdW are close kin, so their agreement shows little. Gases are ideal, with their translation, rigid rotation, symmetry number and spin. Calculated vibrations are r²SCAN+rVV10's harmonic ones, of the whole molecule and of the surface's light atoms that it engages. A small imaginary one counts as real, and any under 50 cm⁻¹ is raised to that. Vibrations from the clean face are r²SCAN+rVV10's harmonic ones for the same sort of state without the inhibitor, so they leave out any entropy that crowding takes. Estimated vibrations come from a rule of ours, which turns a gas's rigid motions into soft vibrations and is fitted to calculated ones, so their prefactors are only typical ones. On 919 calculated states, most of them outside that fit, it misses the free energy's thermal part by 12% on average (about 13-fold in a rate at 280 °C), and by far more with bulky ligands, so it's shifted to match a like calculated state where there is one. Every site is taken to cover 0.2 nm², to match the calculated one, to ignore its neighbours and to trap each molecule that strikes it while it's empty. Desorption follows from that by detailed balance. Where an earlier saddle lies between the gas and the bound molecule, desorption has to cross that too. “At once” marks a constant over kT/h, about 10¹³ s⁻¹, where this theory fails and no spread is given. A reaction's rate is how fast an unreacted site is converted for good, if that were its only reaction. A product can fall back until its by-product leaves, or until a further step uses it up, which is assumed to take a second. Only the time that a site spends unreacted is counted, unless a reaction's note says otherwise, so a rate can exceed that step's. A reaction with no barrier, whose product lies below the bound molecule, is taken straight from the gas, with no wait as that molecule, so its rate is an upper limit. A layer's group that leaves as a molecule counts as lost only once it's in the gas. An H atom that splits off an arriving molecule on a metal is assumed not to return. The rate includes the wait for a molecule, so it can't exceed the collisions, and methods that all reach that limit may still differ on the barrier. Tunnelling, other conformers and a weakly bound molecule's free gliding are left out, so the spread isn't the whole error. These are single steps on an ideal face, and not rates of growth.", "celsius": [250, 400, 550], "pressures_Pa": {"precursor": 10, "inhibitor": 100, "co-reactant": 100}}, "surfaces": {"W(110)": {"is": "bare W(110)", "work_function_eV": {"r²SCAN+rVV10": 4.99}}, "Si₃N₄": {"is": "amorphous Si₃N₄ with 4.3 NH₂ and 4.3 NH per nm²", "note": "This is one patch of 1.2 nm² of one glass, whose sites differ from each other and from other patches'. Its top has tetrahedra that share an edge, which may be unusually reactive.", "slab's_band_edges_from_the_vacuum_eV": {"r²SCAN+rVV10": {"highest_filled": -4.53, "lowest_empty": -0.76}, "HSE06-D3(BJ)": {"highest_filled": -5.15, "lowest_empty": -0.75}}}}, "precursor_on_the_clean_surfaces": {"W(110)": {"cell": "1.13 nm², 64 atoms before the gas, 3×3 k-points and 540 eV", "doubts": ["Some of these results are doubtful; see the notes after them."], "whole_molecule": {"held_by": "4 bonds between its W and the face's W, 3 bonds between its O and the face's W and 3 bonds between its Cl and the face's W", "shortest_distances_Å": {"its W to the face's W": 2.63, "its O to the face's W": 2.06, "its Cl to the face's W": 2.44}, "its_most_stretched_bond": "W–O, by 25%", "bader_charge_of_the_bound_molecule_e": -1.97, "binding_energy_eV": {"r²SCAN+rVV10": -5.27, "rev-vdW-DF2": -4.69, "optB88-vdW": -4.59, "spread": "0.68 eV (13%)"}, "vibrations": "calculated", "desorption": {"log10_prefactor_per_second_at_400_C": 17.9, "log10_rate_constant_per_second": {"r²SCAN+rVV10": [-31.8, -20.7, -13.7], "rev-vdW-DF2": [-26.1, -16.3, -10.1], "optB88-vdW": [-25.1, -15.5, -9.5], "spread": [6.7, 5.2, 4.2]}}}, "fastest_reaction_by_r²SCAN+rVV10_at_400_C": {"equation": "WOCl₄ → WOCl* + Cl* + Cl* + Cl*, in which further bonds part too", "doubts": ["Some of these results are doubtful; see the notes after them."], "sort": "scission of its W–Cl bond", "bader_charge_of_the_gas's_atoms_at_its_end_e": -2.78, "reaction_energy_eV": {"r²SCAN+rVV10": -7.42, "rev-vdW-DF2": -6.68, "optB88-vdW": -6.51, "spread": "0.91 eV (12%)"}, "vibrations": "calculated", "notes_on_the_results": {"doubts": ["No barrier was found on the path to its product, so its rate is an upper limit.", "Bonds other than its own changed too, and the energies include that.", "Its reaction energy is that of a lower form of the product, to which no way was calculated."]}}, "other_reactions": [{"equation": "WOCl₄ → WCl₄* + O*", "r²SCAN+rVV10": {"reaction_energy_eV": -6.4}, "notes_on_the_results": {"doubts": ["No path was found."]}}], "notes_on_the_results": {"doubts": ["The bound molecule has a bond far longer than in the gas (W–O, by 25%), so it's only loosely called whole."]}}, "Si₃N₄": {"cell": "1.16 nm², 105 atoms before the gas, 1×1 k-points and 540 eV", "doubts": ["Some of these results are doubtful; see the notes after them."], "whole_molecule": {"held_by": "1 bond between its W and the face's N and 6 hydrogen bonds between its Cl and the face's H", "shortest_distances_Å": {"its W to the face's N": 1.96, "its Cl to the face's H": 2.08}, "its_most_stretched_bond": "W–Cl, by 17%", "bader_charge_of_the_bound_molecule_e": -0.49, "binding_energy_eV": {"r²SCAN+rVV10": -1.95, "rev-vdW-DF2": -1.79, "optB88-vdW": -1.97, "HSE06-D3(BJ)": -2.28, "ωB97M-V": -2.03, "spread": "0.49 eV (25%)"}, "vibrations": "calculated", "desorption": {"log10_prefactor_per_second_at_400_C": 13.7, "log10_rate_constant_per_second": {"r²SCAN+rVV10": [-1.2, 2.1, 4.2], "rev-vdW-DF2": [0.0, 3.0, 5.0], "optB88-vdW": [0.0, 3.2, 5.2], "HSE06-D3(BJ)": [-4.2, -0.2, 2.3], "spread": [4.2, 3.4, 2.9]}}}, "fastest_reaction_by_r²SCAN+rVV10_at_400_C": {"equation": "N–H* + WOCl₄ → N–WOCl₃* + HCl", "doubts": ["Some of these results are doubtful; see the notes after them."], "sort": "exchange of its Cl with the face's N–H", "lengths_at_its_top_Å": {"N–H, parting": 3.65, "W–Cl, parting": 5.04, "W–N, forming": 1.88}, "reaction_energy_with_the_by_product_in_the_gas_eV": {"r²SCAN+rVV10": -0.37, "rev-vdW-DF2": -0.31, "optB88-vdW": -0.47, "HSE06-D3(BJ)": -0.71, "spread": "0.40 eV (108%)"}, "the_same_with_the_product_settled_to_a_lower_form_which_the_rates_do_not_use_eV": {"r²SCAN+rVV10": -0.52, "rev-vdW-DF2": -0.47, "optB88-vdW": -0.61, "HSE06-D3(BJ)": -0.88, "spread": "0.41 eV (79%)"}, "desorption_barrier_of_the_by_product_eV": {"r²SCAN+rVV10": 0.31, "rev-vdW-DF2": 0.28, "optB88-vdW": 0.32, "HSE06-D3(BJ)": 0.32, "spread": "0.04 eV (13%)"}, "vibrations": "calculated", "log10_prefactor_per_second_at_400_C": 15.8, "notes_on_the_results": {"doubts": ["Its saddle is very loose, or another motion's."]}}, "other_reactions": [{"equation": "N–H* + WOCl₄ → N–WCl₄(OH)*", "doubts": ["Some of these results are doubtful; see the notes after them."], "r²SCAN+rVV10": {"earlier_saddle_on_the_way_to_the_bound_molecule_eV": -0.44, "reaction_energy_eV": -1.55}, "notes_on_the_results": {"doubts": ["At 400 °C its product mostly falls back.", "Its path starts from a form in which a proton has moved. The one way there that DFT traced has a saddle above the rest of its path, at about -0.41 eV in r²SCAN+rVV10. The bound molecule lies behind that too, so it counts in the rate from the gas, but not in the barrier from there. Another way might be lower.", "Its reaction energy is that of a lower form of the product, to which no way was calculated."]}}], "notes_on_the_results": {"doubts": ["One of the face's protons moved to, or well towards, another atom under the bound molecule. The binding includes that, and no barrier to it was searched for."]}}}, "inhibitor_on_the_clean_surfaces": {"W(110)": {"cell": "1.13 nm², 64 atoms before the gas, 3×3 k-points and 510 eV", "whole_molecule": {"held_by": "2 bonds between its S and the face's W", "shortest_distances_Å": {"its S to the face's W": 2.42}, "bader_charge_of_the_bound_molecule_e": -0.22, "binding_energy_eV": {"r²SCAN+rVV10": -2.16, "rev-vdW-DF2": -1.87, "optB88-vdW": -1.83, "spread": "0.33 eV (15%)"}, "vibrations": "calculated", "desorption": {"log10_prefactor_per_second_at_400_C": 18.0, "log10_rate_constant_per_second": {"r²SCAN+rVV10": [-1.8, 2.7, 5.5], "rev-vdW-DF2": [1.1, 4.9, 7.3], "optB88-vdW": [1.5, 5.2, 7.5], "spread": [3.3, 2.5, 2.0]}}}, "fastest_reaction_by_r²SCAN+rVV10_at_400_C": {"equation": "BuSH → SBu* + H*, by S–H scission", "doubts": ["Some of these results are doubtful; see the notes after them."], "sort": "scission of its S–H bond", "bader_charge_of_the_gas's_atoms_at_its_end_e": -1.09, "vibrations": "calculated", "notes_on_the_results": {"doubts": ["No barrier was found on the path to its product, so its rate is an upper limit."]}}, "other_reactions": [{"equation": "BuSH → C₄H₉* + S* + H*, in which further bonds part too", "doubts": ["Some of these results are doubtful; see the notes after them."], "notes_on_the_results": {"doubts": ["Bonds other than its own changed too, and the energies include that.", "A path with a saddle 0.62 eV lower was passed over, for its poorer product or its other stages.", "Its reaction energy is that of a lower form of the product, to which no way was calculated."]}}]}, "Si₃N₄": {"cell": "1.16 nm², 105 atoms before the gas, 1×1 k-points and 510 eV", "whole_molecule": {"held_by": "1 hydrogen bond between its H and the face's N and 1 hydrogen bond between its S and the face's H", "shortest_distances_Å": {"its H to the face's N": 2.03, "its S to the face's H": 2.5}, "bader_charge_of_the_bound_molecule_e": -0.04, "binding_energy_eV": {"r²SCAN+rVV10": -0.77, "rev-vdW-DF2": -0.71, "optB88-vdW": -0.87, "HSE06-D3(BJ)": -0.88, "ωB97M-V": -0.77, "spread": "0.17 eV (22%)"}, "vibrations": "calculated", "desorption": {"log10_prefactor_per_second_at_400_C": 17.1, "log10_rate_constant_per_second": {"r²SCAN+rVV10": [10.9, 12.3, 13.2], "rev-vdW-DF2": [11.5, 12.8, "at once"], "optB88-vdW": [9.9, 11.6, 12.6], "HSE06-D3(BJ)": [9.8, 11.5, 12.5], "ωB97M-V": [10.9, 12.3, 13.2], "spread": [1.7, 1.3, null]}}}, "fastest_reaction_by_r²SCAN+rVV10_at_400_C": {"equation": "NH₂* + BuSH → SBu* + NH₃", "sort": "condensation of its S–H with the face's N–H group", "lengths_at_its_top_Å": {"S–H, parting": 2.42, "H–N, forming": 1.02, "Si–S, forming": 2.84}, "reaction_energy_with_the_by_product_in_the_gas_eV": {"r²SCAN+rVV10": -0.19, "rev-vdW-DF2": -0.22, "optB88-vdW": -0.29, "HSE06-D3(BJ)": -0.34, "ωB97M-V": -0.2, "spread": "0.15 eV (79%)"}, "the_same_with_the_product_settled_to_a_lower_form_which_the_rates_do_not_use_eV": {"r²SCAN+rVV10": -0.32, "rev-vdW-DF2": -0.33, "optB88-vdW": -0.42, "HSE06-D3(BJ)": -0.46, "ωB97M-V": -0.36, "spread": "0.14 eV (44%)"}, "desorption_barrier_of_the_by_product_eV": {"r²SCAN+rVV10": 0.54, "rev-vdW-DF2": 0.51, "optB88-vdW": 0.57, "HSE06-D3(BJ)": 0.56, "ωB97M-V": 0.55, "spread": "0.06 eV (11%)"}, "vibrations": "calculated", "log10_prefactor_per_second_at_400_C": 11.5}, "other_reactions": [{"equation": "BuSH → SBu* + H*, by S–H scission, opening one of the face's Si–N bonds", "notes_on_the_results": {"doubts": ["At 400 °C its product mostly falls back."]}}]}}, "inhibitor_layers": {"W(110)": {"form": "a layer of C₄H₉S from BuSH, held by S–W bonds (BuSH → C₄H₉S* + ½ H₂)", "molecules_in_the_cell": 9, "molecules_per_nm2": 6.1, "height_Å": 8.1, "bonds_to_the_face": {"S–W": {"for_each_molecule": 2.9, "mean_Å": 2.48}}, "share_of_the_face_hidden_from_above": 0.99, "widest_opening_from_above_Å": 0.4, "widest_opening_with_one_missing_Å": 3.0, "energy_of_adding_the_first_eV": {"r²SCAN+rVV10": -2.84, "rev-vdW-DF2": -2.58, "optB88-vdW": -2.56, "spread": "0.28 eV (10%)"}, "loss_by_heat": {"equation": "C₄H₉S* → C₄H₉* + S*", "doubts": ["Some of these results are doubtful; see the notes after them."], "vibrations": "calculated and estimated", "notes_on_the_results": {"doubts": ["By r²SCAN+rVV10 at 400 °C its product mostly falls back, so its rate of crossing is an upper limit on its decomposing by this path.", "In C₄H₉S* → C₄H₉* + S* nothing was followed to the gas. Its products were reached by no joined path, and may still lie far above their lowest places. So the molecule may decompose nearly as fast as it crosses that top.", "Its reaction energy is that of a lower form of the product, to which no way was calculated.", "The layer is crowded, in that its weakest molecule gains 0.6 eV less than a lone one in r²SCAN+rVV10. Any one molecule's loss can relieve that, so a fast loss may only thin the layer."]}}, "loss_by_H₂": {"equation": "C₄H₉S* + H₂ → BuSH + H*", "doubts": ["Some of these results are doubtful; see the notes after them."], "note": "In r²SCAN+rVV10 its top is crossed far faster than this, and the rate is set by the escape of what leaves.", "reaction_energy_with_the_by_product_in_the_gas_eV": {"rev-vdW-DF2": 2.11, "optB88-vdW": 2.34}, "vibrations": "calculated", "notes_on_the_results": {"doubts": ["Another proposed path, which might be lower, came to nothing in DFT.", "A stretch of its way has no located saddle, and a higher one may lie there.", "This is of H₂'s binding. No bound state of the whole molecule was found.", "The layer is crowded, in that its weakest molecule gains 0.6 eV less than a lone one in r²SCAN+rVV10. Any one molecule's loss can relieve that, so a fast loss may only thin the layer."]}}}, "Si₃N₄": {"height_Å": 4.0, "bonds_to_the_face": {"S–Si": {"for_each_molecule": 1.0, "mean_Å": 2.16}}, "share_of_the_face_hidden_from_above": 0.75, "widest_opening_with_one_missing_Å": 5.9, "face's_protons_left_in_the_cell": {"N–H": 9}, "energy_of_adding_the_first_eV": {"r²SCAN+rVV10": -0.42, "rev-vdW-DF2": -0.42, "optB88-vdW": -0.54, "HSE06-D3(BJ)": -0.61, "ωB97M-V": -0.45, "spread": "0.19 eV (45%)"}, "notes_on_the_results": {"doubts": ["By r²SCAN+rVV10 this form wouldn't be taken up in 100 s at 100 Pa and then stay for a second, between 100 and 300 °C, so the layer may not form."]}}}, "precursor_on_a_full_layer": {"W(110)": {"note": "These take the layer as given, though r²SCAN+rVV10 doesn't show it to stay at 250 or 400 or 550 °C.", "cell": "1.48 nm², with 210 atoms in the slab and its layer, 2×2 k-points and a cutoff of 540 eV", "doubts": ["Some of these results are doubtful; see the notes after them."], "not_searched": ["The clean face's reaction WOCl₄ → WCl₄* + O* wasn't searched here."], "whole_molecule": {"held_by": "the charge that it has traded with the surface, with no bond or hydrogen bond, going by distances", "shortest_distances_Å": {"its O to an inhibitor's H": 2.37}, "height_of_its_W_above_the_undisturbed_layer's_highest_heavy_atom_Å": 2.2, "bader_charge_of_the_bound_molecule_e": -0.65, "binding_energy_eV": {"r²SCAN+rVV10": -1.33, "rev-vdW-DF2": -1.17, "optB88-vdW": -1.45, "spread": "0.28 eV (21%)"}, "vibrations": "estimated", "desorption": {"log10_prefactor_per_second_at_400_C": 16.7, "log10_rate_constant_per_second": {"r²SCAN+rVV10": [5.3, 7.8, 9.4], "rev-vdW-DF2": [6.8, 9.0, 10.4], "optB88-vdW": [4.1, 7.0, 8.7], "spread": [2.7, 2.0, 1.7]}}}, "notes_on_the_results": {"doubts": ["The bound precursor is partly or wholly an ion, with no bond to the face or the layer. Such ions repel, so this binding holds only for about one to a cell, and doesn't show that they would fill the sites. No hybrid checked that transfer of charge, which semilocal functionals tend to overstate."]}}, "Si₃N₄": "It wasn't calculated, since this layer isn't shown to stay at any of these temperatures, by any of the methods."}, "precursor_on_a_layer_with_one_molecule_missing": {"W(110)": {"note": "These take the layer as given, though r²SCAN+rVV10 doesn't show it to stay at 250 or 400 or 550 °C.", "cell": "1.48 nm², with 196 atoms in the slab and its layer, 2×2 k-points and a cutoff of 540 eV", "doubts": ["Some of these results are doubtful; see the notes after them."], "not_searched": ["The clean face's reaction WOCl₄ → WCl₄* + O* wasn't searched here."], "whole_molecule": {"held_by": "the charge that it has traded with the surface, with no bond or hydrogen bond, going by distances", "shortest_distances_Å": {"its Cl to an inhibitor's H": 2.57}, "height_of_its_W_above_the_undisturbed_layer's_highest_heavy_atom_Å": 1.0, "bader_charge_of_the_bound_molecule_e": -0.76, "binding_energy_eV": {"r²SCAN+rVV10": -1.77, "rev-vdW-DF2": -1.46, "optB88-vdW": -1.75, "spread": "0.31 eV (18%)"}, "vibrations": "estimated", "desorption": {"log10_prefactor_per_second_at_400_C": 16.7, "log10_rate_constant_per_second": {"r²SCAN+rVV10": [1.0, 4.5, 6.7], "rev-vdW-DF2": [4.0, 6.8, 8.6], "optB88-vdW": [1.2, 4.7, 6.9], "spread": [3.0, 2.3, 1.9]}}}, "notes_on_the_results": {"doubts": ["The whole precursor binds more strongly once it has entered between the inhibitors, which is listed as a reaction.", "The bound precursor is partly or wholly an ion, with no bond to the face or the layer. Such ions repel, so this binding holds only for about one to a cell, and doesn't show that they would fill the sites. No hybrid checked that transfer of charge, which semilocal functionals tend to overstate.", "The search met a form of the layer that lies 0.20 eV below the one that it was given, and its energies count from that."]}}, "Si₃N₄": "It wasn't calculated, since this layer isn't shown to stay at any of these temperatures, by any of the methods."}, "comparison": {"about": "These are calculated steps on ideal slabs, and no forecast of whether or where a film grows, even where the methods agree. A rule that we built on such steps called 22 of 50 published cases of selective deposition rightly (44%), where always saying “no selectivity” gets 25. What follows comes from the same states as the rates above. The precursor's uptake is how often an empty site gains it for at least a second. Where the bound molecule stays that long, every collision is assumed to count, less any that a calculated saddle before that state turns back. Otherwise it's the collisions times the chance of its likeliest reaction that leaves its central atom there. It has a range where a product can fall back or carry that atom off, or where the whole molecule, if it ignored its neighbours, would fill most sites but leaves within a second, as the further step that uses that state up takes a second or no time. Where r²SCAN+rVV10 has a by-product leave within that second, its calculated exit is the further step, and gives no range. By our own criterion the inhibitor stays where a lone molecule takes the layer's form within 100 s at 100 Pa, and then can't return to the gas within a second. A form that loses an H to a metal, or an acidic one to a bare metallic nitride's N or a metal's adsorbed O (whose hop to the metal is assumed), stays instead unless it's over 0.2 eV uphill in free energy, with that H adsorbed or gone as H₂ at 0.1 Pa, and always where we lack the H's energy. The layer is then taken to be complete, unless heat removes one of its molecules, or takes one over the top of a scission on a metal (other than a β hydrogen's), within a second, which may only thin it, and the precursor then has no rate. Nor has it where a form that wouldn't last crosses such a top, or loses one of two fragments other than H, sooner than it returns to the gas. Otherwise, where no form stays the surface is taken to be clean, though a few molecules may still break there, and where only another form does, whose layer wasn't calculated, the precursor has no rate. A layer is full by our own cut-off on what a further molecule gains, and a missing molecule's site is as it was before the inhibitor came. Further bonds, cross-links and reactions of a molecule's leftover ligands are left out, and only a few sorts of loss were searched. A form that has given off a by-product is assumed not to return, though on a hydroxylated oxide it might, by taking a neighbouring OH's proton.", "the_inhibitor's_fate": {"W(110)": {"r²SCAN+rVV10": ["thins or decomposes", "thins or decomposes", "thins or decomposes"], "rev-vdW-DF2": ["thins or decomposes", "thins or decomposes", "thins or decomposes"], "optB88-vdW": ["thins or decomposes", "thins or decomposes", "thins or decomposes"]}, "Si₃N₄": {"r²SCAN+rVV10": ["reacts too slowly to stay", "reacts too slowly to stay", "reacts too slowly to stay"], "rev-vdW-DF2": ["reacts too slowly to stay", "reacts too slowly to stay", "reacts too slowly to stay"], "optB88-vdW": ["reacts too slowly to stay", "reacts too slowly to stay", "reacts too slowly to stay"], "HSE06-D3(BJ)": ["reacts too slowly to stay", "reacts too slowly to stay", "reacts too slowly to stay"], "ωB97M-V": ["reacts too slowly to stay", "reacts too slowly to stay", "reacts too slowly to stay"]}}, "log10_of_the_precursor's_uptake_on_W(110)_over_that_on_Si₃N₄": {"without the inhibitor": {"r²SCAN+rVV10": [0.0, 0.0, 0.1], "rev-vdW-DF2": [0.0, 0.1, 0.3], "optB88-vdW": [0.0, 0.0, 0.0], "spread": [0.0, 0.1, 0.3]}}, "at_400_C": {"without the inhibitor": "By r²SCAN+rVV10, on W(110) the precursor binds by 5.3 eV and stays, and is assumed to be taken up at every collision, which is an upper limit, as any barrier on its way in is left out. On W(110) its bound state already has a bond far longer than in the gas, and so is partly reacted. On Si₃N₄ the precursor is taken up by reacting (N–H* + WOCl₄ → N–WOCl₃* + HCl), at about 10^4 s⁻¹. Its calculated uptake is within tenfold on the two by all 3 methods. It's over 1 s⁻¹ on both by all 3 methods."}}, "run_times": {"about": "Measured hours of all the calculations that this pair draws on, most of which other records share. A card is a GPU.", "programs": ["dft", "dft", "PET-MAD-S 1.6.0", "simple-dftd3 1.7"], "r²SCAN+rVV10": {"core_hours": 1861.93}, "rev-vdW-DF2": {"core_hours": 265.69}, "optB88-vdW": {"core_hours": 276.61}, "HSE06-D3(BJ)": {"core_hours": 21.58, "card_hours": 0.07}, "ωB97M-V": {"core_hours": 20.06, "card_hours": 0.13}, "searches, and other runs": {"core_hours": 640.47, "card_hours": 0.28}}}